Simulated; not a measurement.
{"formula": "SrMn4O8", "space_group": "C2/m", "property": "band gap and magnetic moments under pressure", "method": {"name": "r²SCAN+U (U = 1.7 eV on Mn), from cells of slightly less and more volume with the shape and atoms relaxed, at 0 K", "program": "dft", "known_error": "In our tests of r²SCAN on nine mostly stiff crystals without moments, the gap's dE/d ln V was on average 1.0 eV from the measured one and its dE/dP 7 meV per GPa, though a soft crystal's error per GPa can be many times that, and those tests say nothing of a magnet's slopes."}, "notes": ["The remaining notes are on the crystal's structure and ground state.", "In our tests on oxides, the gap in r²SCAN with a U missed measured ones by 0.5 eV on average, and was about as often too wide as too narrow.", "r²SCAN+U can choose the wrong magnetic order, or give one to a crystal that really has none."], "caution": "Some of these results are doubtful; see the notes after them.", "structure": {"cell": {"a": 10.613, "b": 5.684, "c": 7.637, "beta": 128.12}, "sites": [["Sr", "2a", 0, 0, 0], ["Mn", "4h", 0, 0.2515, 0.5], ["Mn", "4i", 0.2589, 0, 0.5158], ["O", "4i", 0.0269, 0, 0.3559], ["O", "4i", 0.4806, 0, 0.6529], ["O", "8j", 0.2309, 0.2414, 0.3192]], "relaxed_in": "r²SCAN+U (U = 1.7 eV on Mn)", "starting_structure": "a calculated one from the Alexandria database"}, "values": {"gap_slope_with_pressure_meV_per_GPa": -29.5, "gap_slope_with_log_volume_eV": 2.27, "least_direct_gap_slope_with_log_volume_eV": 0.64, "log_moment_slope_with_log_volume": 0.19, "hydrostatic_bulk_modulus_GPa": 77.0}, "ground_state": {"method": "r²SCAN+U", "program": "dft", "energy_above_hull_meV_per_atom": 28, "band_gap_eV": 1.22, "magnetic_order": "ferromagnetic", "kind_of_order_is_decided_in_this_method": false}, "notes_on_the_results": {"notes": ["With 2% less and more volume (steps of 0.02 in ln V), and the shape and atoms relaxed, in the same magnetic order, the pressure changes by +1.62 and −1.46 GPa, which is a bulk modulus of 77.0 GPa. Each 1% of volume changes a by 0.31%, b by 0.16% and c by 0.49%, and the angles too.", "The r²SCAN+U gap changes by −46 meV when squeezed and by +45 meV when stretched, so dE/d ln V is 2.27 eV and dE/dP is −29.5 meV per GPa.", "The least direct gap changes by −14 meV when squeezed and by +12 meV when stretched, so its dE/d ln V is 0.64 eV and its dE/dP is −8.4 meV per GPa.", "The integral of the spin density's size, which is 1.14 μB per atom, changes by −0.38% when squeezed and by +0.38% when stretched, so d ln m/d ln V is 0.19. The net moment doesn't change.", "A slope of under 1 eV in the volume is within the method's error, so even its sign is unsure.", "The remaining notes are on the crystal's structure and ground state.", "The magnetic order is undecided, since the lowest states are too close to rank with confidence.", "The gap depends on the order: in r²SCAN+U and on the same k-points, another state, with opposed spins and no net moment, has a gap that is 0.09 eV wider."]}, "run_times": {"this_property": ["r²SCAN+U relaxation in a fixed cell, 7 runs (13 atoms, 245 k-points, spin-polarised): from 24 s (3 steps) to 47 s (5 steps) on 16 vCPUs (AMD EPYC), summing to 3.8 min.", "r²SCAN+U single point with band energies, 3 runs (13 atoms, 245 k-points, bands at 62 k-points, spin-polarised): 17 to 28 s each on 16 vCPUs (AMD EPYC), summing to 66 s.", "Together these used 78 vCPU-minutes."]}}